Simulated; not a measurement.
{"formula": "BeZnSi2P4", "space_group": "I-4", "property": "phonon spectrum", "method": {"name": "harmonic phonons by finite displacements in r²SCAN", "program": "The DFT code for the forces and phonopy 4.13 for the interpolation, with our own scripts for the force constants and sums", "known_error": "In our tests of r²SCAN on insulators without moments, the highest optical frequency at Γ, without any longitudinal shift, was typically 1.3% from the measured one (91 crystals) and the entropy at 298 K 1.2% (62), with nine in ten within about 6 and 4%, but one soft polar mode was 30% too low."}, "notes": ["The force constants are from frozen waves at 4 distinct wavevectors, on a superlattice that is at least 10 Å across.", "The LO–TO splitting is from Born charges and ε∞ found by perturbation theory with r²SCAN.", "The optical frequencies at Γ are without the shift of the longitudinal modes.", "The sums over the modes are given whether or not the crystal survives to each temperature, and leave out anharmonicity and thermal expansion.", "An instability between the calculated wavevectors could be missed, as could a weak one to a uniform strain.", "The Debye temperature is that of a Debye spectrum with the same mean frequency, and can lie far from the usual one, which rests on the sound waves.", "The dispersion's lines are in the reciprocal axes of the conventional cell, and run from Γ up to the wave that doubles the primitive cell. A point with * is interpolated, which is least sure for the lowest branches, and can make a real mode imaginary. At ζ = 0 the longitudinal modes have their shift for that direction.", "Wavevectors q are in the reciprocal axes of the conventional cell.", "The remaining notes are on the crystal's structure and ground state.", "The gap in r²SCAN is typically 20 to 30% too narrow, by our tests."], "structure": {"cell": {"a": 5.242, "c": 10.356}, "sites": [["Be", "2a", 0, 0, 0], ["Zn", "2c", 0, 0.5, 0.25], ["Si", "2b", 0, 0, 0.5], ["Si", "2d", 0, 0.5, 0.75], ["P", "8g", 0.2372, 0.2519, 0.8803]], "relaxed_in": "r²SCAN", "starting_structure": "a calculated one from the Open Quantum Materials Database"}, "values": {"has_imaginary_modes": false, "highest_frequency_cm-1": 575, "optical_frequencies_at_gamma_cm-1": [142, 142, 155, 226, 226, 247, 314, 314, 329, 345, 358, 393, 457, 459, 459, 481, 481, 498, 534, 534, 558], "highest_longitudinal_frequency_at_gamma_cm-1": 575, "frequencies_at_zone_boundary_cm-1": {"q = (1/2, 1/2, 0)": [98, 105, 106, 135, 137, 160, 190, 206, 274, 298, 305, 332, 345, 379, 391, 466, 470, 479, 488, 491, 503, 532, 532, 552], "q = (0, 0, 1)": [103, 103, 121, 151, 151, 177, 177, 200, 228, 258, 317, 317, 357, 378, 391, 457, 474, 474, 489, 489, 512, 541, 541, 573], "q = (1/2, 0, 1/2)": [110, 124, 130, 148, 172, 195, 217, 226, 242, 272, 303, 308, 343, 355, 375, 444, 470, 480, 488, 495, 499, 527, 538, 547]}, "dispersion_cm-1": {"(ζ, 0, 0)": {"ζ = 0": [0, 0, 0, 142, 143, 155, 226, 226, 247, 314, 316, 329, 345, 358, 393, 457, 459, 460, 481, 485, 498, 534, 558, 561], "ζ = 1/4*": [72, 80, 104, 143, 153, 164, 205, 228, 254, 300, 307, 329, 351, 353, 379, 445, 467, 469, 485, 491, 498, 532, 544, 556], "ζ = 1/2*": [109, 122, 127, 155, 177, 185, 211, 228, 244, 284, 292, 311, 338, 356, 376, 446, 474, 480, 488, 493, 498, 526, 536, 549], "ζ = 3/4*": [113, 114, 123, 162, 169, 181, 188, 205, 241, 266, 306, 316, 349, 360, 386, 453, 478, 480, 491, 493, 503, 534, 543, 554], "ζ = 1": [103, 103, 121, 151, 151, 177, 177, 200, 228, 258, 317, 317, 357, 378, 391, 457, 474, 474, 489, 489, 512, 541, 541, 573]}, "(ζ, ζ, 0)": {"ζ = 0": [0, 0, 0, 142, 143, 155, 226, 226, 247, 314, 316, 329, 345, 358, 393, 457, 459, 460, 481, 485, 498, 534, 558, 561], "ζ = 1/8*": [45, 56, 83, 142, 147, 160, 211, 226, 254, 305, 311, 333, 349, 355, 386, 448, 463, 468, 483, 490, 498, 534, 550, 557], "ζ = 1/4*": [82, 104, 127, 139, 151, 175, 188, 219, 248, 299, 306, 331, 352, 358, 381, 447, 467, 472, 486, 494, 503, 532, 541, 548], "ζ = 3/8*": [102, 110, 115, 134, 163, 164, 177, 207, 260, 303, 306, 326, 348, 372, 388, 454, 471, 477, 490, 496, 501, 531, 535, 547], "ζ = 1/2": [98, 105, 106, 135, 137, 160, 190, 206, 274, 298, 305, 332, 345, 379, 391, 466, 470, 479, 488, 491, 503, 532, 532, 552]}, "(0, 0, ζ)": {"ζ = 0": [0, 0, 0, 142, 142, 155, 226, 226, 249, 314, 314, 329, 345, 365, 393, 459, 459, 460, 481, 481, 505, 534, 534, 575], "ζ = 1/4*": [36, 36, 59, 143, 143, 154, 219, 219, 241, 315, 315, 332, 345, 359, 394, 460, 462, 462, 482, 482, 506, 535, 535, 575], "ζ = 1/2*": [70, 70, 108, 144, 144, 157, 204, 204, 224, 316, 316, 320, 347, 363, 394, 460, 468, 468, 486, 486, 508, 536, 536, 574], "ζ = 3/4*": [95, 95, 121, 146, 146, 187, 187, 189, 211, 288, 317, 317, 354, 373, 392, 458, 473, 473, 489, 489, 511, 539, 539, 574], "ζ = 1": [103, 103, 121, 151, 151, 177, 177, 200, 228, 258, 317, 317, 357, 378, 391, 457, 474, 474, 489, 489, 512, 541, 541, 573]}}, "density_of_states": {"bin_width_cm-1": 40, "percent_of_modes": [0, 1, 8, 10, 9, 6, 4, 10, 9, 5, 0, 11, 14, 12, 0]}, "mean_frequency_cm-1": 332, "mean_frequency_by_element_cm-1": {"Be": 481, "Zn": 165, "Si": 363, "P": 322}, "debye_temperature_of_the_mean_frequency_K": 637, "widest_gap_cm-1": 49, "branch_groups": [{"branches": 15, "range_cm-1": [0, 394], "kinetic_energy_percent": {"P": 60, "Zn": 20, "Si": 17}}, {"branches": 6, "range_cm-1": [443, 512], "kinetic_energy_percent": {"Si": 54, "P": 41}}, {"branches": 3, "range_cm-1": [526, 575], "kinetic_energy_percent": {"Be": 73, "P": 20}}], "zero_point_energy_meV_per_atom": 61.8, "vibrational_free_energy_meV_per_atom": {"50 K": 62, "100 K": 60, "200 K": 52, "298 K": 36, "600 K": -51, "1000 K": -223}, "vibrational_entropy_J_per_K_mol_atoms": {"50 K": 0.9, "100 K": 4.2, "200 K": 12.3, "298 K": 19.4, "600 K": 34.7, "1000 K": 47.0}, "isochoric_heat_capacity_J_per_K_mol_atoms": {"50 K": 2.5, "100 K": 7.7, "200 K": 15.7, "298 K": 19.8, "600 K": 23.4, "1000 K": 24.4}, "isochoric_specific_heat_at_298_K_J_per_g_K": 0.621, "mean_on_site_force_constant_N_per_m": {"Be": 131, "Zn": 135, "Si": 254, "P": 219}, "rms_displacement_along_one_axis_at_298_K_Å": {"Be": 0.089, "Zn": 0.086, "Si": 0.073, "P": 0.073}, "rms_displacement_along_one_axis_at_0_K_Å": {"Be": 0.067, "Zn": 0.044, "Si": 0.047, "P": 0.046}, "rms_displacement_by_axis_at_298_K_Å": {"Be": {"c": 0.089, "perpendicular to c": 0.089}, "Zn": {"c": 0.087, "perpendicular to c": 0.085}, "Si": {"c": 0.072, "perpendicular to c": 0.073}, "P": {"c": 0.073, "perpendicular to c": 0.074}}}, "ground_state": {"method": "r²SCAN", "program": "dft", "energy_above_hull_meV_per_atom": 10, "magnetic_order": "none"}, "notes_on_the_results": {"notes": ["The zone's boundary is listed only where a wave doubles the cell. The softest mode there has 63% of its kinetic energy on Zn and 28% on P, and moves the atoms mostly perpendicular to c. Zn moves furthest."]}, "run_times": {"this_property": ["r²SCAN single point, 15 runs (8 atoms, 6×6×6 k-mesh): 11 to 23 s each on 4 vCPUs (AMD EPYC), summing to 4.6 min.", "r²SCAN single point, 44 runs (16 atoms, 108 k-points): 8 to 19 s each on 16 vCPUs (AMD EPYC), summing to 8.3 min.", "r²SCAN DFPT permittivity and Born charges with their ground state (8 atoms, 5×5×5 k-mesh, further k-points of its own for the field's response): 10 s on 16 vCPUs (AMD EPYC).", "phonopy, phonon spectrum and thermal properties from given force constants (8 atoms): 3 s on 4 vCPUs (AMD EPYC).", "phonopy, phonon density of states from given force constants (8 atoms): 2 s on 4 vCPUs (AMD EPYC).", "phonopy, phonon dispersion from given force constants (8 atoms): 2 s on 4 vCPUs (AMD EPYC).", "Together these used 2.6 vCPU-hours."]}}